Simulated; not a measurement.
{"formula": "LaZnPO", "space_group": "P4/nmm", "property": "point defect", "of": {"defect": "P on O's site"}, "method": {"name": "r²SCAN supercell at one k-point, searched from several starting structures in PBEsol, relaxed in VASP, given its energies by single points in our DFT code, corrected for its size, and set against HSE06's band edges", "program": "VASP 6.6.1 for the supercells' structures, with our DFT code for their energies, our DFT code for the band edges and the permittivity, and pydefect 0.10.1 for the correction", "known_error": "This sort of defect wasn't checked systematically, but donors' levels deeper than 0.1 eV were 0.4 eV from measured ones on average, and anion vacancies' 0.6 eV; formation energies were 0.5 eV off for Schottky and Frenkel pairs, nearly all in halides, and a like calculation of neutral oxygen vacancies was 0.8 eV off. All those tests but the oxygen vacancies' had VASP's energies for the supercells, and not our DFT code's. The cells weren't relaxed again in our DFT code, which would usually change the energies only slightly. A capture's relaxation and emission peak are more sensitive to that."}, "notes": ["Charges from +3 to −1 were calculated, in a supercell of 64 atoms whose images lie 11.4 Å apart. There, at one mean-value k-point, away from Γ, VASP relaxed 17 defect structures with PBEsol, and then, with r²SCAN, the best at each charge that the defect held. A relaxation stops, often at its first step in the second functional, once it is predicted to gain under 4 meV more in the first or 8 meV in the second, and that gain is counted. One that runs out of steps may have up to 50 meV left. The size correction (after Kumagai and Oba) uses a static permittivity of 19 to 26 by axis.", "O₂ is taken as no richer than at 1000 K and 1 bar, and all else is at 0 K.", "Only the nearest neighbours are listed, so longer bonds may be left out."], "caution": "Some of these results are doubtful; see the notes after them.", "structure": {"origin_choice": 2, "cell": {"a": 4.028, "c": 8.94}, "sites": [["La", "2c", 0.25, 0.25, 0.3608], ["Zn", "2a", 0.75, 0.25, 0], ["P", "2c", 0.25, 0.25, 0.8388], ["O", "2b", 0.75, 0.25, 0.5]], "relaxed_in": "r²SCAN", "starting_structure": "a calculated one from the Materials Project"}, "values": {"host_band_gap_eV": 1.43, "stable_charges": null, "transition_levels": [{"charges": "+3/+1", "above_valence_band_eV": null, "below_conduction_band_eV": null}, {"charges": "+1/-1", "above_valence_band_eV": null, "below_conduction_band_eV": null}], "formation_energy_with_fermi_level_at_valence_band_top_eV": {"+3": null, "+2": null, "+1": 2.88, "0": 4.21, "-1": 4.89}, "formation_energy_with_fermi_level_in_mid_gap_eV": null, "growth_for_these_energies": {"favours_the_defect": "most", "chemical_potentials_from_elements_at_0_K_eV": {"P": -0.33, "O": -4.37}, "in_equilibrium_with": ["solid LaZn₃P₃ (structure by analogy)", "solid LaP from the Materials Project", "solid ZnP₂ from the Materials Project"]}, "opposite_growth": {"chemical_potentials_from_elements_at_0_K_eV": {"P": -1.09, "O": -3.91}, "in_equilibrium_with": ["solid La₂O₃ from the Materials Project", "solid LaZn₁₃ from the Materials Project", "solid La₃O₃(PO₄) from the Materials Project"], "adds_to_formation_energy_eV": 1.22}, "capture_of_a_carrier": {"charge_before": 0, "captures": "electron", "zero_phonon_line_eV": 0.75, "relaxation_energy_eV": null, "mean_phonon_energy_meV": null, "huang_rhys_factor": null, "classical_barrier_to_nonradiative_capture_eV": null, "emission_peak_if_radiative_eV": null, "emission_width_at_300_K_eV": null}}, "ground_state": {"method": "r²SCAN", "program": "our DFT code", "energy_above_hull_meV_per_atom": 0, "magnetic_order": "none"}, "notes_on_the_results": {"notes": ["Aligned by the mean electrostatic potential, HSE06's valence-band top lies 0.29 eV below r²SCAN's, and its conduction-band bottom 0.22 eV above r²SCAN's, whose gap is 0.93 eV with the supercell's settings. Unless it is said below, a deep level stays put while those edges move, so its depth changes by that edge's shift.", "The formation energies and levels are from single points in our DFT code with r²SCAN, at the same k-point, on the structures that VASP relaxed: the perfect cell's and the defect's at charges of +3, +2, +1, 0 and −1. The elements' energies are our DFT code's too, as the chemical potentials are. The structures, the spins, the orbitals that decide which states count and the relaxation that follows a capture are VASP's. So are r²SCAN's own gap and band edges above.", "At a charge of −1, it has 4 La at 2.58 Å and 4 O at 2.96 Å, where O had 4 La at 2.37 Å and 4 O at 2.85 Å. At a charge of +1, it has 3 O at 1.73 to 3.04 Å, where O had 4 La at 2.37 Å and 4 O at 2.85 Å (of which 4 La are now 2.63 to 2.85 Å away and 1 O is now 3.35 Å away), and lies 0.6 Å off the site. At a charge of +3, it has 2 O at 1.69 to 2.93 Å and 1 P at 2.14 Å, where O had 4 La at 2.37 Å and 4 O at 2.85 Å (of which 4 La are now 2.70 to 4.20 Å away and 2 O are now 3.81 to 4.14 Å away), and lies 1.8 Å off the site.", "At a charge of 0 the defect can capture an electron from the conduction-band bottom, which frees 0.75 eV. The energy that the atoms then give to phonons is too sensitive to the small forces that were left on the initial structure, so it isn't given, and nor is what follows from it. Any error in HSE06's gap passes into these energies. This capture is at the level (0/−1), 0.68 eV above the valence-band top and 0.75 eV below the conduction-band bottom. That isn't among the levels above, since the state at a charge of 0 didn't come out stable. In that state, with one unpaired electron and 47% of the atoms' spin on one P, it has 4 La at 2.65 to 2.69 Å and 4 O at 2.89 to 2.92 Å, where O had 4 La at 2.37 Å and 4 O at 2.85 Å.", "Much of the conduction-band bottom lies on La, whose 4f levels r²SCAN misplaces, so the defect's levels are less sure than usual.", "At some charges this defect may be lower with a carrier that traps itself beside it, since such a trap wasn't sought at every charge. So the values that this is likeliest to change aren't given, and the others are for the structures that were found.", "With two or more holes, this defect may have a lower structure than the search found, since the atoms around it can then bond or move in more ways than were tried. So the values that this is likeliest to change aren't given, and the others are for the structures that were found.", "The remaining notes are on the crystal's structure and ground state.", "At its size, the gap in r²SCAN is typically 20 to 40% too narrow, by our tests, and can be under half the real one."]}, "run_times": {"this_property": ["Our DFT code, r²SCAN single point (8 atoms, 64 k-points): 7 s on 4 vCPUs (AMD EPYC).", "Our DFT code, HSE06 single point with band energies (8 atoms, 147 k-points, bands at 2 k-points): 52 s on 16 vCPUs (AMD EPYC).", "Our DFT code, r²SCAN single point with band energies (8 atoms, 128 k-points, bands at 4 k-points): 7 s on 4 vCPUs (AMD EPYC).", "Our DFT code, r²SCAN DFPT Γ-point phonons, permittivity and Born charges with their ground state (8 atoms, 144 k-points, 486-point k-mesh for the density and further k-points of its own for the field's response): 33 s on 16 vCPUs (AMD EPYC).", "pydefect, finite-size charge corrections, 20 runs: 2 to 3 s each on 4 vCPUs (AMD EPYC), summing to 43 s.", "Our DFT code, r²SCAN single point, 6 runs (64 atoms, 1 k-point): from 24 s (charged cell) to 49 s (spin-polarised) on 4 vCPUs (Intel Xeon), summing to 3.5 min.", "Its runs, timed or not, include those on the perfect crystal, and any on an element, but not those behind its hull of competing phases."]}}